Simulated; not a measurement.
{"formula": "HfI4", "space_group": "C2/c", "property": "point defect", "of": {"defect": "Ho on Hf's site"}, "method": {"name": "HSE06 supercell at one k-point, with the atoms held where r²SCAN+rVV10 left them after a search in PBEsol, and corrected for its size, with the 4f electrons of Ho held in the core, as many as Ho³⁺ has", "program": "VASP 6.6.1, with our DFT code for the band gap and the permittivities, and pydefect 0.10.1 for the correction", "known_error": "This sort of defect wasn't checked systematically, but donors' levels deeper than 0.1 eV were 0.3 eV from measured ones on average, and anion vacancies' 0.5 eV; any level at which the 4f shell of Ho gains or loses an electron is missing, and so is any charge that needs one; it binds localised holes less deeply than our study in r²SCAN, by up to 2 eV in the widest gaps."}, "notes": ["Charges from +1 to −1 were calculated, in a supercell of 60 atoms whose images lie 11.8 Å apart. There, at one mean-value k-point, away from Γ, VASP relaxed twelve defect structures with PBEsol, and then, with r²SCAN+rVV10, the best at each charge that the defect held. A relaxation stops, often at its first step in the second functional, once it is predicted to gain under 4 meV more in the first or 8 meV in the second, and that gain is counted. One that runs out of steps may have up to 50 meV left. The size correction (after Kumagai and Oba) uses a static permittivity of 5.5 to 9.0 by axis.", "The 4f electrons of Ho are held in the core, so any band edge, level or trapping that they would bring is left out.", "This Ho has no valence electron left to give once the defect's charge is −1, so at +1 the further holes are on the host's atoms. Only the nearest neighbours are listed, so longer bonds may be left out.", "The remaining notes are on the crystal's structure and ground state.", "The gap of a halide in r²SCAN+rVV10 is typically 25 to 35% too narrow, by our tests.", "With spin–orbit coupling a gap in r²SCAN+rVV10 is usually too narrow, so it needn't be nearer the real one than the gap without."], "caution": "Some of these results are doubtful; see the notes after them.", "structure": {"cell": {"a": 11.801, "b": 11.813, "c": 12.918, "beta": 116.36}, "sites": [["Hf", "8f", 0.0772, 0.1385, 0.1248], ["I", "8f", 0.0535, 0.3658, 0.115], ["I", "8f", 0.0633, 0.1161, 0.6201], ["I", "8f", 0.1742, 0.1172, 0.37], ["I", "8f", 0.1898, 0.3759, 0.8645]], "relaxed_in": "r²SCAN+rVV10", "starting_structure": "a measured one from the Crystallography Open Database"}, "values": {"host_band_gap_eV": 2.86, "stable_charges": [1, 0, -1], "further_charges_may_be_stable": true, "transition_levels": [{"charges": "+1/0", "above_valence_band_eV": 0.27, "below_conduction_band_eV": 2.59}, {"charges": "0/-1", "above_valence_band_eV": 0.69, "below_conduction_band_eV": 2.17}]}, "ground_state": {"method": "r²SCAN+rVV10", "program": "our DFT code", "energy_above_hull_meV_per_atom": 0, "magnetic_order": "none"}, "notes_on_the_results": {"notes": ["VASP then ran HSE06 on four of the defect's structures and on the perfect cell, with the atoms held. Those are the states that were stable in r²SCAN or might become so, and the hybrid hasn't tested any other charge. The valence-band top is the perfect cell's highest level, moved by r²SCAN's step from its k-point to the true top, and the gap of 2.9 eV is HSE06's by our DFT code. These values leave out spin–orbit coupling, which narrows the ground state's gap by 0.28 eV.", "As the Fermi level rises through the gap, the defect's charge goes from +1 to 0, then −1. (+1/0) lies 0.27 eV above the valence-band top and 2.59 eV below the conduction-band bottom. (0/−1) lies 0.69 eV above the valence-band top and 2.17 eV below the conduction-band bottom.", "Counting from the valence-band top, the study from r²SCAN+rVV10's energies, in the same gap, has (0/−1) at 1.13 eV. That study's energy at a charge of 0 isn't plain r²SCAN's, whose self-interaction tends to spread a carrier. The trapped hole's energy is taken from its orbital, as calculated in the same structure without that carrier.", "At a charge of −1, it has 6 I at 2.84 to 3.16 Å, where Hf had 6 I at 2.70 to 3.01 Å. At a charge of 0, with one unpaired electron and 90% of the atoms' spin on two I, it has 6 I at 2.93 to 3.00 Å, where Hf had 6 I at 2.70 to 3.01 Å, and lies 0.3 Å off the site. At a charge of +1, it has 6 I at 2.91 to 3.19 Å, where Hf had 6 I at 2.70 to 3.01 Å, and lies 0.5 Å off the site, and one I atom has moved 1.3 Å off its site, and two I have formed a bond of 2.90 Å.", "With self-interaction taken out, the study in r²SCAN traps a hole 1.13 eV from the valence-band top, at a charge of 0. Methods can differ by half an eV or more on such a carrier, even on one structure.", "No starting structure put a second hole into the first one's distortion, so a state with two may lie lower than any here, which would deepen its level or add one.", "In the study in r²SCAN, the last hole at a charge of +1 is bound hardly more deeply, if at all, than one that traps itself in the perfect crystal, which gains 0.23 eV with its self-interaction avoided. So it may belong or pass to the host, and that charge may not be stable. HSE06 often makes so wide a gap too narrow, by a few tenths of an eV or, in the widest, by over 2 eV, so levels may lie further from one edge or both than is given, and one just inside the true gap may be missed.", "The remaining notes are on the crystal's structure and ground state.", "The ground state's band edges weren't searched for again with spin–orbit coupling, so its gap with that may be too wide."]}, "run_times": {"this_property": ["Our DFT code, r²SCAN single point (20 atoms, 12 k-points): 16 s on 4 vCPUs (AMD EPYC).", "Our DFT code, r²SCAN single point (20 atoms, 75 k-points): 20 s on 16 vCPUs (AMD EPYC).", "Our DFT code, r²SCAN single point with band energies, 2 runs (20 atoms): 16 s (30 k-points, bands at 4 k-points) and 37 s (12 k-points, bands at 42 k-points) on 16 vCPUs.", "Our DFT code, r²SCAN single point with band energies (20 atoms, 12 k-points, bands at 5 k-points): 25 s on 4 vCPUs (AMD EPYC).", "Our DFT code, HSE06 single point with band energies (20 atoms, 12 k-points, bands at 1 k-point): 6.4 min on 32 vCPUs (Intel Xeon).", "Our DFT code, r²SCAN DFPT Γ-point phonons, permittivity and Born charges with their ground state (20 atoms, 24 k-points, further k-points of its own for the field's response): 4.4 min on 16 vCPUs (Intel Xeon).", "pydefect, finite-size charge corrections, 22 runs: 2 to 5 s each on 4 vCPUs, summing to 61 s.", "Its runs, timed or not, include those on the perfect crystal, and the semilocal search for the defect's structures."]}}